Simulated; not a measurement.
{"formula": "K2Ag3F8", "space_group": "P4/mmm", "property": "relaxed structure and formation energy", "method": {"name": "r²SCAN", "program": "dft", "known_error": "On oxides and halides in our tests, it missed measured formation enthalpies by 0.07 eV per atom and volumes by 1% on average. Its competing phases and elements may have used any of our builds. Put on one zero, their energies agreed within 0.13 meV per atom in nine of ten, but about one magnetic run in fifty ended in another state."}, "notes": ["A learned potential took the relaxation's first steps, and DFT finished it. No distortion of lower symmetry was looked for, except any that an order of spins or orbitals brings, so the crystal may be unstable against one.", "The hull is built from a list of measured and predicted phases of these elements, in the same method. Most of those were relaxed by a learned potential and then loosely by DFT, which in a few left the potential's cell as it was.", "In our tests the cohesive energies of 22 transition metals missed by 0.4 eV per atom on average, and a compound carries its elements' errors in proportion.", "The states at the Fermi level are averaged over about 0.1 eV.", "A label such as Ag1 counts that element's sites, in the structure's order.", "The formation energy is relative to bcc K, fcc Ag and F₂ molecules.", "Our list of phases has no other structure of this formula, so none was compared.", "Without a U, r²SCAN can turn an insulating oxide or halide with moments into a metal.", "r²SCAN can give a metal moments that are too large, or that the real one lacks, and can choose the wrong order."], "caution": "Some of these results are doubtful; see the notes after them.", "values": {"formation_energy_eV_per_atom": -1.855, "energy_above_hull_meV_per_atom": 25, "cohesive_energy_eV_per_atom": 3.19, "band_gap_eV": 0.0, "states_at_fermi_level_per_eV_per_atom": 0.25, "unenhanced_sommerfeld_coefficient_mJ_per_K2_per_mol_of_atoms": 0.59, "density_g_per_cm3": 4.42, "volume_Å3_per_atom": 15.99, "magnetic_order": "antiferromagnetic", "kind_of_order_is_decided_in_this_method": false, "net_moment_μB_per_formula_unit": 0.0, "dimensions_of_bonding": 3, "is_polar": false, "nearest_neighbours_Å": {"Ag–F": 2.08, "K–F": 2.85}, "neighbours": {"K": "12 F (4 at 2.85, 4 at 3.00 and 4 at 3.13 Å) [KF₁₂ cuboctahedron]", "Ag1": "6 F (2 at 2.08 and 4 at 2.11 Å) [AgF₆ octahedron]", "Ag2": "5 F (4 at 2.12 and 1 at 2.31 Å) and 1 Ag at 2.84 Å [AgF₅ square pyramid]", "F1": "2 Ag at 2.11 Å (180° apart) and 4 K at 3.13 Å", "F2": "2 Ag at 2.08 and 2.31 Å (180° apart) and 4 K at 3.00 Å", "F3": "2 Ag at 2.12 Å (171° apart) and 2 K at 2.85 Å"}, "shortest_distances_of_other_pairs_Å": {"K–Ag": 3.64}, "lowest_mixture_of_other_formulas": [{"formula": "KAgF3", "space_group": "Pnma", "share_of_atoms": 0.769, "formation_energy_eV_per_atom": -2.045, "structure_is_from": "the Materials Project"}, {"formula": "AgF2", "space_group": "Pbca", "share_of_atoms": 0.231, "formation_energy_eV_per_atom": -1.328, "structure_is_from": "the Materials Project"}], "energy_above_that_mixture_meV_per_atom": 25}, "structure": {"cell": {"a": 4.23, "c": 11.621}, "sites": [["K", "2g", 0, 0, 0.1988], ["Ag", "1c", 0.5, 0.5, 0], ["Ag", "2h", 0.5, 0.5, 0.3778], ["F", "2f", 0, 0.5, 0], ["F", "2h", 0.5, 0.5, 0.1792], ["F", "4i", 0, 0.5, 0.3627]], "relaxed_in": "r²SCAN", "before_relaxation": {"source": "a calculated one from the Alexandria database", "space_group": "P4/mmm", "cell": {"a": 4.311, "c": 11.931}, "sites": [["K", "2g", 0, 0, 0.2012], ["Ag", "1c", 0.5, 0.5, 0], ["Ag", "2h", 0.5, 0.5, 0.3749], ["F", "2f", 0, 0.5, 0], ["F", "2h", 0.5, 0.5, 0.1767], ["F", "4i", 0, 0.5, 0.3596]]}}, "notes_on_the_results": {"notes": ["Through its 6 F, Ag1 shares corners with 6 Ag (Ag–F–Ag 180°). Through its 5 F, Ag2 shares corners with 5 Ag (Ag–F–Ag 171 to 180°). That count leaves out K.", "The relaxed crystal is itself among the listed phases, one from Alexandria.", "The magnetic order is undecided, since the lowest states are too close to rank with confidence.", "Its electrons could fill whole bands, but these overlap the next by at least 0.75 eV."]}, "run_times": {"relaxation_and_ground_state": ["The learned potential PET-MAD, first guess at the structure, which DFT may not use (13 atoms): 13 s on 4 vCPUs (AMD EPYC).", "r²SCAN single point, 14 runs: from 5 s (13 atoms, 128 k-points, light settings) to 28 s (13 atoms, 100 k-points, spin-polarised, light settings) on 4 vCPUs (AMD EPYC), summing to 3.0 min.", "r²SCAN single point, 5 runs (26 atoms, spin-polarised): from 5 s (75 k-points, light settings) to 24 s (243 k-points) on 16 vCPUs, summing to 53 s.", "r²SCAN relaxation, 3 runs (13 atoms, 196 k-points): from 6 s (7 steps) to 10 s (spin-polarised, 2 steps) on 16 vCPUs, summing to 25 s.", "r²SCAN single point with band energies (26 atoms, 243 k-points, bands at 60 k-points, spin-polarised): 54 s on 16 vCPUs (Intel Xeon).", "Together these used 48 vCPU-minutes."]}}